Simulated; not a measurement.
{"formula": "Pd2CuSn", "space_group": "Pmma", "property": "optical response and colour of a metal", "method": {"name": "r²SCAN", "program": "dft", "known_error": "In our tests on 21 metals, its reflectance near 633 nm missed the measured one by 4 percentage points in the median, but by 19 to 28 in copper, TiN and AuAl₂, and in an earlier test by 38 in VN."}, "notes": ["The spectrum is that of independent particles, without local fields or spin–orbit coupling. The free electrons' damping isn't calculated, but taken as 0.1 eV. The transitions between bands are smeared by 0.1 eV, and their lifetimes, which would smooth peaks and dips, are left out.", "A reflectance is a flat surface's at normal incidence, and the colour is that of its mirror reflection in daylight. They and ε are means over polarisations. The film is free-standing and has that mean ε, and the sunlight is AM1.5G. The sphere is far smaller than the wavelength, and a value for a range is a mean over photon energy.", "r²SCAN puts the filled d bands of Cu too high, so any transitions from them begin too low, in a true metal by some tenths of an eV.", "The lowest plasmon is taken as the first energy at which ε₁ rises through zero with an ε₂ under 2, or under 5 if that zero is sharp. The strongest peak of energy loss can lie far higher. Over 8 eV ε₁ often grazes zero, so the plasmon can be many eV wide, and another zero could have counted. Its energy hasn't been tested against measurement."], "values": {"unscreened_plasma_energy_of_free_electrons_eV": 4.95, "least_unscreened_plasma_energy_over_polarisations_eV": 4.53, "polarisation_of_plasmon_and_onset": "along b", "lowest_plasmon_eV": 14.33, "interband_onset_eV": null, "reflectance_percent": {"450 nm": 54, "550 nm": 62, "633 nm": 64, "650 nm": 64}, "permittivity_at_633_nm": {"ε1": -9.4, "ε2": 21}, "interband_ε2": {"0.5 eV": 50, "0.75 eV": 38, "1 eV": 28, "1.25 eV": 25, "1.5 eV": 25, "2 eV": 20, "3 eV": 9.1, "5 eV": 7.3}, "plasmonic_quality_−ε1/ε2_at_633_nm": 0.44, "colour_CIELAB": {"L*": 83, "a*": 0, "b*": 7, "C*": 7}, "sunlight_absorbed_by_an_opaque_piece_percent": 36, "daylight_through_a_10_nm_film_percent": 26, "width_of_hyperbolic_range_eV": 0.0, "absorption_of_a_small_sphere_in_water_um2_per_um3": {"400 to 700 nm": 20, "700 to 1350 nm": 5.0}, "mean_interband_ε2_from_800_to_2500_nm": 31}, "structure": {"cell": {"a": 7.859, "b": 3.924, "c": 7.983}, "sites": [["Pd", "2e", 0.25, 0, 0.0026], ["Pd", "2f", 0.25, 0.5, 0.261], ["Pd", "4i", 0.0134, 0, 0.7383], ["Cu", "2e", 0.25, 0, 0.4953], ["Cu", "2f", 0.25, 0.5, 0.7466], ["Sn", "2b", 0, 0.5, 0], ["Sn", "2d", 0, 0.5, 0.5]], "relaxed_in": "r²SCAN", "starting_structure": "a calculated one from the Materials Cloud three-dimensional crystals database, as copied in the data set Massive Atomic Diversity"}, "ground_state": {"method": "r²SCAN", "program": "dft", "energy_above_hull_meV_per_atom": 73, "magnetic_order": "none"}, "notes_on_the_results": {"notes": ["The DFT code found the electrons' ground state again for the spectrum, with its own PAW datasets, at the structure that an earlier build had relaxed. The spectrum's ε₁ includes, at each photon energy, the part from the empty bands above those that are summed, and from the atoms' cores where their datasets allow that.", "The free electrons' plasma energy is 4.95 eV (4.5 along a, 5.2 along b and 5.1 along c). The plasmon is given for light polarised along b, where the crystal conducts best. That polarisation's ε₁ first rises through zero at 4.31 eV, but with an ε₂ of 7.2 that is too damped to count as a plasmon. The lowest zero that is sharp, or has little loss, is the plasmon at 14.33 eV.", "For light polarised along b, the ε₂ of the transitions between bands is already over 1 at 0.3 eV, the lowest energy that is looked at, so no onset is given. A clear window, in which it stays under 1 just above the plasmon, is looked for only where the plasmon lies under 5 eV.", "At 633 nm, depending on the polarisation, it reflects 63% along a, 67% along b and 63% along c, a contrast of 5 points by the unrounded values.", "The absorption of a small sphere of it in water has no strong, clear peak between 0.5 and 5 eV, but rises to 60 μm² per μm³ by 5 eV. The sphere's plasmon needs ε₁ near −3.5 and a small ε₂.", "From 4.33 eV to 5.05 eV, ε₁ is negative for one polarisation and positive for another, and that is the widest of several such stretches. But to count as hyperbolic it has to be larger in size than ε₂ in both, and no such range is 0.05 eV wide. Within that stretch it comes nearest at 4.56 eV, where ε is 0.63 + 7.2i along a, −0.03 + 7.1i along b and −0.70 + 7.5i along c.", "The remaining notes are on the crystal's structure and ground state.", "Another structure of this formula, one from Alexandria in space group Pmmn, lies 63 meV per atom below the crystal."]}, "run_times": {"this_property": ["r²SCAN single point with independent-particle optics (16 atoms, 270 k-points, 118 empty bands, k·p interpolation between 135 of the k-points): 3.1 min on 16 vCPUs (Intel Xeon)."]}}